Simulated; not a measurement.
{"formula": "MgGaAl14", "space_group": "Amm2", "property": "optical response and colour of a metal", "method": {"name": "r²SCAN", "program": "dft", "known_error": "In our tests on 21 metals, its reflectance near 633 nm missed the measured one by 4 percentage points in the median, but by 19 to 28 in copper, TiN and AuAl₂, and in an earlier test by 38 in VN."}, "notes": ["The spectrum is that of independent particles, without local fields or spin–orbit coupling. The free electrons' damping isn't calculated, but taken as 0.1 eV. The transitions between bands are smeared by 0.1 eV, and their lifetimes, which would smooth peaks and dips, are left out.", "A reflectance is a flat surface's at normal incidence, and the colour is that of its mirror reflection in daylight. They and ε are means over polarisations. The film is free-standing and has that mean ε, and the sunlight is AM1.5G. The sphere is far smaller than the wavelength, and a value for a range is a mean over photon energy.", "The lowest plasmon is taken as the first energy at which ε₁ rises through zero with an ε₂ under 2, or under 5 if that zero is sharp. The strongest peak of energy loss can lie far higher. Over 8 eV ε₁ often grazes zero, so the plasmon can be many eV wide, and another zero could have counted. Its energy hasn't been tested against measurement."], "values": {"unscreened_plasma_energy_of_free_electrons_eV": 9.38, "least_unscreened_plasma_energy_over_polarisations_eV": 9.02, "polarisation_of_plasmon_and_onset": "none, as they are those of the mean ε", "lowest_plasmon_eV": 15.42, "interband_onset_eV": null, "reflectance_percent": {"450 nm": 94, "550 nm": 94, "633 nm": 93, "650 nm": 93}, "permittivity_at_633_nm": {"ε1": -61, "ε2": 17}, "interband_ε2": {"0.5 eV": 221, "0.75 eV": 115, "1 eV": 117, "1.25 eV": 64, "1.5 eV": 37, "2 eV": 15, "3 eV": 4.2, "5 eV": 1.0}, "plasmonic_quality_−ε1/ε2_at_633_nm": 3.5, "colour_CIELAB": {"L*": 98, "a*": 0, "b*": 0, "C*": 0}, "sunlight_absorbed_by_an_opaque_piece_percent": 7, "daylight_through_a_10_nm_film_percent": 8, "width_of_hyperbolic_range_eV": 0.0, "absorption_of_a_small_sphere_in_water_um2_per_um3": {"400 to 700 nm": 1.7, "700 to 1350 nm": 0.52}, "mean_interband_ε2_from_800_to_2500_nm": 99}, "structure": {"cell": {"a": 9.399, "b": 5.652, "c": 9.856}, "sites": [["Mg", "2a", 0, 0, 0], ["Ga", "2a", 0, 0, 0.4974], ["Al", "2b", 0.5, 0, 0.0007], ["Al", "2b", 0.5, 0, 0.5008], ["Al", "4c", 0.2491, 0, 0.6663], ["Al", "4c", 0.2529, 0, 0.1684], ["Al", "4d", 0, 0.2492, 0.2504], ["Al", "4e", 0.5, 0.2496, 0.7495], ["Al", "8f", 0.2552, 0.2484, 0.4156]], "relaxed_in": "r²SCAN", "starting_structure": "a calculated one from the Alexandria database"}, "ground_state": {"method": "r²SCAN", "program": "dft", "energy_above_hull_meV_per_atom": 70, "magnetic_order": "none"}, "notes_on_the_results": {"notes": ["The free electrons' plasma energy is 9.38 eV (9.9 along a, 9.2 along b and 9.0 along c). With the transitions between bands, the lowest plasmon lies at 15.42 eV, where the mean ε₁ rises through zero and ε₂, with the free electrons' part, is 0.05.", "The mean ε₂ of the transitions between bands is already over 1 at 0.3 eV, the lowest energy that is looked at, so no onset is given. A clear window, in which it stays under 1 just above the plasmon, is looked for only where the plasmon lies under 5 eV.", "The absorption of a small sphere of it in water has no strong, clear peak between 0.5 and 5 eV, but rises to 20 μm² per μm³ by 5 eV. The sphere's plasmon needs ε₁ near −3.5 and a small ε₂."]}, "run_times": {"this_property": ["r²SCAN single point with independent-particle optics (16 atoms, 256 k-points, 118 bands, k·p interpolation between the k-points): 66 s on 16 vCPUs (AMD EPYC)."]}}